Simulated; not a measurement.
{"formula": "InGa3As4", "space_group": "P-43m", "property": "second-order optical susceptibility", "method": {"name": "r²SCAN perturbation theory to third order, for the electrons at low frequency with the ions held, on the structure from r²SCAN+rVV10", "program": "The DFT code, with our own scripts for the figures over directions", "known_error": "The error of these figures isn't known, since our tests against measurement counted no such run."}, "notes": ["The response has local fields but no excitons, and keeps r²SCAN's own gap, which is about 0.6 eV on its k-mesh, though a mesh can miss the band edges.", "A direction in square brackets is a lattice vector's."], "caution": "Some of these results are doubtful; see the notes after them.", "values": {"powder_d_pm_per_V": null, "largest_d_with_pump_and_harmonic_polarised_alike_pm_per_V": null}, "structure": {"cell": {"a": 5.757}, "sites": [["In", "1a", 0, 0, 0], ["Ga", "3c", 0, 0.5, 0.5], ["As", "4e", 0.2596, 0.2596, 0.2596]], "relaxed_in": "r²SCAN+rVV10", "starting_structure": "an ordered model of a disordered alloy, made by putting other elements into a structure from the Materials Project or the Crystallography Open Database and relaxing it with the learned potential PET-OMat"}, "ground_state": {"method": "r²SCAN+rVV10", "program": "dft", "energy_above_hull_meV_per_atom": 20, "magnetic_order": "none"}, "notes_on_the_results": {"notes": ["This run failed a check, so its figures are only in these notes, as calculated, and aren't given as values. In r²SCAN+rVV10 the least direct gap is only 0.62 eV, which is too small for us to rely on a response of third order.", "d = χ⁽²⁾/2 in pm/V, with x, y and z along a, b and c: d₁₄ = +136, and symmetry gives the rest.", "Kurtz and Perry's root mean square over orientations, as for a powder, is 115 pm/V. With the pump and its harmonic polarised alike, d reaches 157 pm/V, along [111].", "The electrons' refractive index at low frequency is 3.472. Miller's ratio, the powder's d over the cube of the mean susceptibility of 11.1, is 0.085 pm/V. The run bounds its own numerical error at 0.47 pm/V in an entry of d.", "The remaining notes are on the crystal's structure and ground state.", "At its size, the gap in r²SCAN+rVV10 is typically 20 to 40% too narrow, by our tests, and can be under half the real one."]}, "run_times": {"this_property": ["r²SCAN DFPT Raman tensors and χ⁽²⁾ with their ground state (8 atoms, 4×4×4 k-mesh, 9×9×9 k-mesh for the density and further k-points of its own for the field's response): 2.9 min on 16 vCPUs (AMD EPYC)."]}}